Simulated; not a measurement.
{"material": "Hf0.5Zr0.5O2 with N on 3.12% of the anion sites and compensating vacancies on 1.56% of the O sites, stress-free", "wanted": "its permittivity, stiffness and piezoelectric constants", "series": ["Fluorite oxides with 2 N on anion sites and 1 anion vacancy, in a cell of 32 formula units, stress-free: the host changes", "Hf0.5Zr0.5O2 with 2n N on anion sites and n anion vacancies, in a cell of 32 formula units, stress-free: the number n changes"], "method": "Plane-wave PAW DFT in our DFT code, at 0 K, in a neutral periodic cell of 32 formula units, Hf16Zr16O61N2, with a smooth cutoff centred at 570 eV (510 in HSE06). Structures were searched with the learned potential PET-MAD, and relaxed on the forces of r²SCAN+rVV10. The cations are in one fixed quasi-random arrangement. Vacancies and guest anions are on the lowest sites that a search of each stress-free phase found. The search for the tetragonal phase leans against forms in which Hf and Zr lose their eighth bond, so such a form can lie lower. The cell's edges are relaxed and its angles held, but for the monoclinic one. Values in r²SCAN, PBEsol, LDA and HSE06 are each relaxed again in that functional, on its own lattice. Gaps are between the last filled and the first empty level on four k-points that include Γ, after a search for lower electronic states. Optical permittivities and Born charges are by perturbation theory, on k-points that our DFT code refines. The ions' harmonic response, the stiffness and the Berry phases are by finite differences on the k-point (¼, ¼, ¼), and in HSE06 on those four points.", "definitions": "Permittivities are relative and at fixed strain, stiffnesses are at fixed field, and piezoelectric constants are the proper ones. All are those of one domain, with no part from moving walls, hopping defects or a change of phase. Axes 1, 2 and 3 are x, y and z, which lie along or near each cell's a, b and c. In the polar phase a is the long axis, and c points along the polarisation as counted from the fluorite structure. The tetragonal phase has a cell like the fluorite's, and its fourfold axis is that of its largest shift, which is usually a. d33f is along c, with the plane across it clamped. A mean is a third of the trace. The effective polar frequency is that at which one vibration with all the Born charges' strength would give the ions' part of the permittivity. The shifts are means along axis 3, for a field or a strain along it, and linearity is tested only there. Coordinations are Hoppe's effective ones.", "known_errors": ["Mean errors of r²SCAN+rVV10 against measurements at room temperature, with marks that were set beforehand: monoclinic and polar fluorites' static permittivity, 17% on 4 values (mark 25%); bulk yttria-stabilised zirconia's static permittivity, 21% on 4 values (mark 20%) and 44% on 1 change with doping, which misses; doped tetragonal and cubic films' static permittivity, 41% on 6 values (mark 25%), which misses; yttria-stabilised zirconia's optical permittivity, 9% on 1 value (mark 10%).", "For HfO2 and its alloys alone, the sizes were off by these amounts: static permittivity −31 to +145% (8 values).", "For ZrO2 and its alloys alone, the sizes were off by these amounts: static permittivity −11 to +27% (6 values); optical permittivity +9% (1 value).", "Laboratories differ by up to about half on these permittivities. Stiffnesses, piezoelectric constants, strained films and uncompensated vacancies weren't checked against measurements.", "Against denser k-meshes, in one or two doped cells, the semilocal permittivities, stiffnesses and e33 moved by 0.2% at most, and the shears' e by under 2%, but the one k-point splits tetragonal HfO2's two equal principal values by up to 6%.", "In 16 polar cells VASP, along our DFT code's patterns of shifts, differed on average by 2.9% in the ions' part of ε33, 3.7% in e33 and 0.6% in C33.", "In 3 doped hafnias, the standard deviation between two or three quasi-random arrangements was 0 to 2% in the monoclinic phase's mean static permittivity, 1 to 5% in the polar one's, 18 to 39% in the tetragonal one's and 7 to 43% in e33.", "In 5 doped zirconias, the standard deviation between two or three quasi-random arrangements was 0 to 1% in the monoclinic phase's mean static permittivity, 1 to 10% in the polar one's, 2 to 7% in the tetragonal one's and 3 to 32% in e33."], "phases": {"polar orthorhombic (Pca2₁)": {"mean_static_permittivity": {"r²SCAN+rVV10": 22.7, "r²SCAN": 23.4, "PBEsol": 24.0, "LDA": 22.6, "HSE06": 22.4}, "static_permittivity_11_22_33": {"r²SCAN+rVV10": [20.1, 23.9, 24.1], "r²SCAN": [20.6, 24.7, 24.8], "PBEsol": [21.3, 25.7, 25.0], "LDA": [20.2, 24.2, 23.5], "HSE06": [19.8, 23.6, 24.0]}, "mean_optical_permittivity": {"r²SCAN+rVV10": 4.97, "r²SCAN": 4.95, "PBEsol": 5.41, "LDA": 5.42, "HSE06": 4.62}, "e33_C_per_m2": {"r²SCAN+rVV10": -1.16, "r²SCAN": -1.02, "PBEsol": -1.1, "LDA": -1.26, "HSE06": -1.0}, "e31_C_per_m2": {"r²SCAN+rVV10": -1.31, "r²SCAN": -1.55, "PBEsol": -1.26, "LDA": -0.97, "HSE06": -1.58}, "e32_C_per_m2": {"r²SCAN+rVV10": -1.45, "r²SCAN": -1.44, "PBEsol": -1.38, "LDA": -1.34, "HSE06": -1.38}, "e15_C_per_m2": {"r²SCAN+rVV10": -0.17, "r²SCAN": -0.23, "PBEsol": -0.18, "LDA": -0.11, "HSE06": -0.24}, "e24_C_per_m2": {"r²SCAN+rVV10": 0.66, "r²SCAN": 0.65, "PBEsol": 0.7, "LDA": 0.72, "HSE06": 0.57}, "d33_pm_per_V": {"r²SCAN+rVV10": -1.5, "r²SCAN": -1.0, "PBEsol": -1.4, "LDA": -2.1, "HSE06": -0.9}, "d31_pm_per_V": {"r²SCAN+rVV10": -1.9, "r²SCAN": -3.0, "PBEsol": -1.9, "LDA": -0.7, "HSE06": -3.2}, "d32_pm_per_V": {"r²SCAN+rVV10": -2.4, "r²SCAN": -2.2, "PBEsol": -2.4, "LDA": -2.3, "HSE06": -1.9}, "d15_pm_per_V": {"r²SCAN+rVV10": -1.9, "r²SCAN": -2.7, "PBEsol": -2.1, "LDA": -1.2, "HSE06": -2.8}, "d24_pm_per_V": {"r²SCAN+rVV10": 7.5, "r²SCAN": 7.6, "PBEsol": 8.6, "LDA": 8.4, "HSE06": 6.5}, "d33f_pm_per_V": {"r²SCAN+rVV10": -2.88, "r²SCAN": -2.52, "PBEsol": -2.85, "LDA": -3.13, "HSE06": -2.41}, "C11_C22_C33_GPa": {"r²SCAN+rVV10": [394, 399, 402], "r²SCAN": [375, 397, 403], "PBEsol": [379, 383, 386], "LDA": [413, 402, 401], "HSE06": [373, 408, 414]}, "C23_C13_C12_GPa": {"r²SCAN+rVV10": [135, 120, 155], "r²SCAN": [133, 112, 145], "PBEsol": [132, 119, 151], "LDA": [142, 135, 170], "HSE06": [135, 109, 143]}, "C44_C55_C66_GPa": {"r²SCAN+rVV10": [87, 89, 123], "r²SCAN": [86, 84, 119], "PBEsol": [81, 84, 117], "LDA": [86, 92, 126], "HSE06": [89, 84, 120]}, "Hill_bulk_and_shear_moduli_GPa": {"r²SCAN+rVV10": [224, 110], "r²SCAN": [217, 108], "PBEsol": [217, 104], "LDA": [234, 110], "HSE06": [219, 110]}, "gap_eV": {"r²SCAN+rVV10": 3.68, "r²SCAN": 3.73, "PBEsol": 3.31, "LDA": 3.28, "HSE06": 4.72}, "lattice_constants_A": {"r²SCAN+rVV10": [5.247, 5.042, 5.082], "r²SCAN": [5.262, 5.053, 5.096], "PBEsol": [5.238, 5.036, 5.074], "LDA": [5.194, 4.999, 5.033], "HSE06": [5.251, 5.048, 5.089]}, "what_explains_them_in_r²SCAN+rVV10": {"volume_per_cation_site_A3": 33.61, "density_g_per_cm3": 8.213, "by_element": {"Hf": {"coordination": 6.7, "bond_A": 2.134, "bader_charge_e": 2.72, "mean_born_charge_e": 5.21, "shift_against_O_pm_per_MV_per_cm": 0.76, "shift_against_O_pm_per_percent_of_strain": -0.91}, "Zr": {"coordination": 6.6, "bond_A": 2.144, "bader_charge_e": 2.67, "mean_born_charge_e": 5.28, "shift_against_O_pm_per_MV_per_cm": 0.82, "shift_against_O_pm_per_percent_of_strain": -0.98}, "O": {"coordination": 3.4, "bond_A": 2.138, "bader_charge_e": -1.36, "mean_born_charge_e": -2.65}, "N": {"coordination": 3.8, "bond_A": 2.13, "bader_charge_e": -1.71, "mean_born_charge_e": -3.11, "shift_against_O_pm_per_MV_per_cm": 0.39, "shift_against_O_pm_per_percent_of_strain": -0.8}}, "largest_shear_stress_that_the_held_shape_leaves_GPa": 0.7, "anions'_mean_polar_shift_A": 0.274, "vacancies'_and_guest_anions'_sites": [{"what": "N", "bonded_sites": ["Hf", "Zr", "Zr", "Zr"], "nearest_vacancy_A": 4.2}, {"what": "N", "bonded_sites": ["Hf", "Hf", "Hf", "Zr"], "nearest_vacancy_A": 2.5}, {"what": "anion vacancy", "bonded_sites": ["Hf", "Zr", "Zr"]}], "effective_polar_frequency_per_cm": 312, "ions'_part_of_the_permittivity_33": {"linear": 19.2, "between fields of ±1 MV/cm": 19.2}, "with_the_ions_clamped": {"e33_C_per_m2": 0.61, "C33_GPa": 441}, "ions'_part_of_e33_C_per_m2": {"linear": -1.77, "between strains of ±0.5%": -1.77}}}, "tetragonal (P4₂/nmc)": {"mean_static_permittivity": {"r²SCAN+rVV10": 49.1, "r²SCAN": 65.9, "PBEsol": 51.6, "LDA": 41.3, "HSE06": 49.8}, "static_permittivity's_principal_values": {"r²SCAN+rVV10": [19.6, 58.7, 69.2], "r²SCAN": [19.8, 57.0, 121.0], "PBEsol": [21.1, 60.6, 73.2], "LDA": [20.9, 51.0, 52.0], "HSE06": [20.1, 52.8, 76.6]}, "mean_optical_permittivity": {"r²SCAN+rVV10": 5.03, "r²SCAN": 4.99, "PBEsol": 5.48, "LDA": 5.52, "HSE06": 4.67}, "Hill_bulk_and_shear_moduli_GPa": {"r²SCAN+rVV10": [180, 66]}, "gap_eV": {"r²SCAN+rVV10": 4.17, "r²SCAN": 4.21, "PBEsol": 3.7, "LDA": 3.58, "HSE06": 5.23}, "lattice_constants_A": {"r²SCAN+rVV10": [5.168, 5.07, 5.075], "r²SCAN": [5.192, 5.082, 5.089], "PBEsol": [5.154, 5.063, 5.068], "LDA": [5.09, 5.021, 5.025], "HSE06": [5.177, 5.074, 5.08]}, "share_of_Hf_and_Zr_with_eight_bonds_of_those_that_vacancies_allow": {"r²SCAN+rVV10": 0.93, "r²SCAN": 0.86, "PBEsol": 0.93, "LDA": 0.96, "HSE06": 0.86}, "what_explains_them_in_r²SCAN+rVV10": {"volume_per_cation_site_A3": 33.24, "density_g_per_cm3": 8.304, "by_element": {"Hf": {"coordination": 6.6, "bond_A": 2.138, "bader_charge_e": 2.73, "mean_born_charge_e": 5.29, "shift_against_O_pm_per_MV_per_cm": 2.69}, "Zr": {"coordination": 6.7, "bond_A": 2.16, "bader_charge_e": 2.68, "mean_born_charge_e": 5.37, "shift_against_O_pm_per_MV_per_cm": 2.4}, "O": {"coordination": 3.4, "bond_A": 2.148, "bader_charge_e": -1.36, "mean_born_charge_e": -2.69}, "N": {"coordination": 3.9, "bond_A": 2.16, "bader_charge_e": -1.76, "mean_born_charge_e": -3.29, "shift_against_O_pm_per_MV_per_cm": 1.19}}, "largest_shear_stress_that_the_held_shape_leaves_GPa": 1.0, "anions'_mean_tetragonal_shift_along_a_b_c_A": [0.25, 0.01, 0.01], "vacancies'_and_guest_anions'_sites": [{"what": "N", "bonded_sites": ["Hf", "Hf", "Zr", "Zr"], "nearest_vacancy_A": 2.6}, {"what": "anion vacancy", "bonded_sites": ["Hf", "Hf", "Hf", "Zr"]}, {"what": "N", "bonded_sites": ["Hf", "Hf", "Zr", "Zr"], "nearest_vacancy_A": 2.6}], "effective_polar_frequency_per_cm": 200, "ions'_part_of_the_permittivity_33": {"linear": 60.0, "between fields of ±1 MV/cm": 62.2}}}, "monoclinic (P2₁/c)": {"mean_static_permittivity": {"r²SCAN+rVV10": 18.4, "r²SCAN": 18.9, "PBEsol": 19.4, "LDA": 18.4, "HSE06": 18.1}, "static_permittivity's_principal_values": {"r²SCAN+rVV10": [15.6, 19.3, 20.4], "r²SCAN": [16.0, 19.7, 20.8], "PBEsol": [16.4, 20.2, 21.6], "LDA": [15.5, 19.2, 20.5], "HSE06": [15.7, 18.8, 19.9]}, "mean_optical_permittivity": {"r²SCAN+rVV10": 4.8, "r²SCAN": 4.77, "PBEsol": 5.21, "LDA": 5.22, "HSE06": 4.45}, "Hill_bulk_and_shear_moduli_GPa": {"r²SCAN+rVV10": [200, 98]}, "gap_eV": {"r²SCAN+rVV10": 3.99, "r²SCAN": 4.02, "PBEsol": 3.56, "LDA": 3.54, "HSE06": 5.0}, "lattice_constants_A": {"r²SCAN+rVV10": [5.294, 5.125, 5.198], "r²SCAN": [5.316, 5.143, 5.201], "PBEsol": [5.29, 5.122, 5.19], "LDA": [5.24, 5.079, 5.155], "HSE06": [5.312, 5.145, 5.187]}, "what_explains_them_in_r²SCAN+rVV10": {"angles_deg": [90.0, 90.0, 99.4], "volume_per_cation_site_A3": 34.78, "density_g_per_cm3": 7.937, "by_element": {"Hf": {"coordination": 6.6, "bond_A": 2.126, "bader_charge_e": 2.7, "mean_born_charge_e": 5.13, "shift_against_O_pm_per_MV_per_cm": 0.52}, "Zr": {"coordination": 6.7, "bond_A": 2.142, "bader_charge_e": 2.67, "mean_born_charge_e": 5.23, "shift_against_O_pm_per_MV_per_cm": 0.54}, "O": {"coordination": 3.4, "bond_A": 2.135, "bader_charge_e": -1.35, "mean_born_charge_e": -2.61}, "N": {"coordination": 3.8, "bond_A": 2.132, "bader_charge_e": -1.74, "mean_born_charge_e": -3.12, "shift_against_O_pm_per_MV_per_cm": 0.0}}, "largest_shear_stress_that_the_held_shape_leaves_GPa": 0.5, "vacancies'_and_guest_anions'_sites": [{"what": "N", "bonded_sites": ["Hf", "Hf", "Zr", "Zr"], "nearest_vacancy_A": 4.0}, {"what": "N", "bonded_sites": ["Hf", "Hf", "Hf", "Zr"], "nearest_vacancy_A": 2.5}, {"what": "anion vacancy", "bonded_sites": ["Hf", "Hf", "Zr"]}], "effective_polar_frequency_per_cm": 350, "ions'_part_of_the_permittivity_33": {"linear": 14.4, "between fields of ±1 MV/cm": 14.4}}}}, "changes": {"from": "Hf0.5Zr0.5O2, stress-free", "the polar phase's mean static permittivity": {"r²SCAN+rVV10": -0.2, "r²SCAN": -0.2, "PBEsol": -0.2, "LDA": -0.1, "HSE06": -0.3, "methods_agree_on_the_sign": "too close to tell"}, "the polar phase's e33, in C/m²": {"r²SCAN+rVV10": 0.36, "r²SCAN": 0.35, "PBEsol": 0.34, "LDA": 0.35, "HSE06": 0.35, "methods_agree_on_the_sign": "yes"}, "the polar phase's d33 with its plane clamped, in pm/V": {"r²SCAN+rVV10": 1.0, "r²SCAN": 0.96, "PBEsol": 0.97, "LDA": 1.03, "HSE06": 0.91, "methods_agree_on_the_sign": "yes"}, "the tetragonal phase's mean static permittivity": {"r²SCAN+rVV10": -11.1, "r²SCAN": -11.4, "PBEsol": -11.8, "LDA": -4.9, "HSE06": -13.1, "methods_agree_on_the_sign": "yes"}, "the monoclinic phase's mean static permittivity": {"r²SCAN+rVV10": -0.1, "r²SCAN": 0.1, "PBEsol": 0.0, "LDA": -0.1, "HSE06": 0.0, "methods_agree_on_the_sign": "too close to tell"}}, "r²SCAN+rVV10_structure_of_the_polar_phase": {"cell_A": [[10.495, 0.0, 0.0], [0.0, 10.083, 0.0], [0.0, 0.0, 10.163]], "fractional_positions": {"Hf": "0.9813 0.9903 0.9990; 0.9836 0.9906 0.5008; 0.0122 0.7552 0.2490; 0.9851 0.4902 0.5006; 0.0164 0.2590 0.7500; 0.7353 0.7565 0.4994; 0.7317 0.2582 0.5011; 0.5182 0.7553 0.7545; 0.5124 0.7667 0.2534; 0.4857 0.4927 0.9990; 0.4839 0.4933 0.5002; 0.5150 0.2582 0.7496; 0.2503 0.9830 0.2424; 0.2335 0.7551 0.9976; 0.2392 0.7641 0.4923; 0.2354 0.2587 0.0010", "Zr": "0.0168 0.7564 0.7463; 0.9852 0.4908 0.9997; 0.0176 0.2587 0.2505; 0.7667 0.9923 0.7520; 0.7657 0.9920 0.2531; 0.7323 0.7580 0.0037; 0.7655 0.4901 0.7493; 0.7651 0.4923 0.2517; 0.7340 0.2610 0.0002; 0.4831 0.9896 0.0007; 0.4883 0.9799 0.5152; 0.5266 0.2786 0.2369; 0.2639 0.9910 0.7508; 0.2665 0.4916 0.7484; 0.2669 0.4929 0.2496; 0.2367 0.2576 0.5018", "O": "0.8661 0.8559 0.8756; 0.8846 0.8554 0.6236; 0.8667 0.8538 0.3751; 0.8820 0.8558 0.1261; 0.9355 0.5886 0.8167; 0.8187 0.5885 0.5674; 0.9379 0.5876 0.3212; 0.8188 0.5917 0.0694; 0.8673 0.3553 0.8734; 0.8840 0.3531 0.6243; 0.8669 0.3516 0.3755; 0.8879 0.3553 0.1250; 0.9336 0.0917 0.8220; 0.8165 0.0889 0.5684; 0.9333 0.0909 0.3226; 0.8187 0.0908 0.0728; 0.6162 0.8938 0.8770; 0.6357 0.8882 0.6300; 0.6206 0.8953 0.3809; 0.6298 0.8963 0.1300; 0.6847 0.6590 0.8212; 0.5688 0.6585 0.5721; 0.6833 0.6641 0.3189; 0.5622 0.6654 0.0669; 0.6149 0.3939 0.8714; 0.6335 0.3922 0.6247; 0.6216 0.3993 0.3797; 0.6815 0.1597 0.8185; 0.5658 0.1592 0.5711; 0.6666 0.1539 0.3258; 0.5695 0.1555 0.0728; 0.3655 0.8543 0.8744; 0.3842 0.8488 0.6294; 0.3771 0.8520 0.1207; 0.4345 0.5883 0.8171; 0.3165 0.5912 0.5644; 0.4340 0.5939 0.3214; 0.3157 0.5885 0.0666; 0.3666 0.3537 0.8733; 0.3852 0.3579 0.6238; 0.3724 0.3524 0.3725; 0.3808 0.3582 0.1205; 0.4324 0.0898 0.8227; 0.3227 0.0923 0.5734; 0.3243 0.0961 0.0857; 0.1152 0.8937 0.8728; 0.1364 0.8945 0.6194; 0.1094 0.8923 0.3711; 0.1277 0.8893 0.1197; 0.1845 0.6591 0.8195; 0.0699 0.6595 0.5654; 0.1873 0.6657 0.3139; 0.0668 0.6579 0.0701; 0.1173 0.3918 0.8752; 0.1325 0.3933 0.6252; 0.1189 0.3942 0.3751; 0.1356 0.3915 0.1247; 0.1832 0.1586 0.8238; 0.0687 0.1571 0.5728; 0.1939 0.1565 0.3236; 0.0724 0.1534 0.0738", "N": "0.6330 0.3987 0.1241; 0.3718 0.8869 0.3711"}}, "run_times": ["one phase's search with PET-MAD, and its r²SCAN+rVV10 relaxations in our DFT code, 6 runs (95 atoms): 848 to 4,438 s each on 8 vCPUs (AMD EPYC).", "r²SCAN+rVV10 relaxations and responses to fields and strains, for 3 phases, in our DFT code (95 atoms): 3,944 s on 16 vCPUs (AMD EPYC).", "the phases relaxed again in r²SCAN, in our DFT code, with steps from PET-MAD (95 atoms): 173 s on 8 vCPUs (AMD EPYC).", "r²SCAN relaxations and responses to fields and strains, for 3 phases, in our DFT code (95 atoms): 1,722 s on 16 vCPUs (AMD EPYC).", "the phases relaxed again in PBEsol, in our DFT code, with steps from PET-MAD (95 atoms): 164 s on 8 vCPUs (AMD EPYC).", "PBEsol relaxations and responses to fields and strains, for 3 phases, in our DFT code (95 atoms): 1,751 s on 16 vCPUs (AMD EPYC).", "the phases relaxed again in LDA, in our DFT code, with steps from PET-MAD (95 atoms): 144 s on 8 vCPUs (AMD EPYC).", "LDA relaxations and responses to fields and strains, for 3 phases, in our DFT code (95 atoms): 1,287 s on 16 vCPUs (AMD EPYC).", "HSE06 relaxations and responses to fields and strains, for 3 phases, in our DFT code (95 atoms): 433 s on one H200."]}